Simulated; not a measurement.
{"formula": "Mn2WGe", "space_group": "Pmmm", "property": "magnetic ordering temperature, exchange couplings and magnons", "method": {"name": "r²SCAN linear response, with a classical Monte Carlo", "program": "The DFT code and UppASD 6.0.2"}, "notes": ["These values belong to the calculated collinear order, which may well not be the real one, and another order would have others.", "The spins are turned slightly, with all the electrons free to relax, and the energy is mapped on E = −Σ J e·e over pairs of unit vectors, so a positive J favours parallel spins.", "The model leaves out anisotropy, which can hold a collinear order against a small gain.", "The Curie–Weiss temperature is much rougher than an ordering temperature, and can have the wrong sign where couplings compete.", "A coupling's neighbours are the number of such pairs that an atom of its first site has, on average.", "The values leave out spin–orbit coupling.", "The remaining notes are on the crystal's structure and ground state.", "r²SCAN can give a metal moments that are too large, or that the real one lacks, and can choose the wrong order."], "caution": "Some of these results are doubtful; see the notes after them.", "structure": {"cell": {"a": 3.1, "b": 3.318, "c": 5.418}, "sites": [["Mn", "2q", 0, 0, 0.2558], ["W", "1f", 0.5, 0.5, 0], ["Ge", "1h", 0.5, 0.5, 0.5]], "relaxed_in": "r²SCAN", "starting_structure": "a calculated one from the Alexandria database"}, "values": {"neel_temperature_K": null, "mean_field_temperature_K": null, "curie_weiss_temperature_K": 1440, "model_keeps_the_order": false, "magnon_bandwidth_meV": null, "mean_spins_with_what_they_induce_μB": {"Mn": 2.3}, "chief_couplings": [{"pair": "Mn–Mn", "distance_Å": 2.65, "neighbours": 1, "spins": "opposed", "J_meV": 23.8}, {"pair": "Mn–Mn", "distance_Å": 2.77, "neighbours": 1, "spins": "parallel", "J_meV": 90.5}, {"pair": "Mn–Mn", "distance_Å": 3.1, "neighbours": 2, "spins": "opposed", "J_meV": 5.0}, {"pair": "Mn–Mn", "distance_Å": 3.32, "neighbours": 2, "spins": "parallel", "J_meV": 11.0}, {"pair": "Mn–Mn", "distance_Å": 4.08, "neighbours": 2, "spins": "parallel", "J_meV": 9.2}, {"pair": "Mn–Mn", "distance_Å": 4.16, "neighbours": 2, "spins": "opposed", "J_meV": -6.8}, {"pair": "Mn–Mn", "distance_Å": 4.32, "neighbours": 2, "spins": "parallel", "J_meV": -31.8}, {"pair": "Mn–Mn", "distance_Å": 4.54, "neighbours": 4, "spins": "opposed", "J_meV": -8.0}, {"pair": "Mn–Mn", "distance_Å": 5.26, "neighbours": 4, "spins": "parallel", "J_meV": 21.5}, {"pair": "Mn–Mn", "distance_Å": 5.32, "neighbours": 4, "spins": "opposed", "J_meV": 14.4}, {"pair": "Mn–Mn", "distance_Å": 5.42, "neighbours": 2, "spins": "opposed", "J_meV": 42.3}, {"pair": "Mn–Mn", "distance_Å": 8.06, "neighbours": 1, "spins": "parallel", "J_meV": 12.8}]}, "ground_state": {"method": "r²SCAN", "program": "dft", "energy_above_hull_meV_per_atom": 199, "magnetic_order": "antiferromagnetic"}, "notes_on_the_results": {"notes": ["The state that began with all its spins parallel lies 26 meV per spin above this order in r²SCAN, which is far more than in the model. So its spins don't follow the model, and none of these values can be relied on.", "In this calculation it is a metal.", "All of one atom's couplings add up to: Mn +104 meV. In such a sum each counts as positive where it favours this order. The model fades them out between 12 and 24 Å, and each sum is of the faded ones, though the chief couplings are given whole. Couplings that aren't listed change these sums markedly. In the model, parallel spins lie 134 meV per spin below this order, with the structure held.", "Cooled in UppASD, the model ends in another collinear order, 200 meV per spin below this order. That gain is 79.5% of the cooled state's energy. In that state the Mn–Mn pairs at 4.32 Å that are parallel in this order have a mean cosine of −1.00, and the Mn–Mn pairs at 5.42 Å that are opposed in this order have a mean cosine of +1.00.", "In a classical Monte Carlo (UppASD) the cooled state orders at 1720 K, against 1960 K in mean field. Since that state isn't the collinear order that was calculated, neither of its temperatures is given as a value. Couplings from small turns may not hold so far from the calculated order, so they suggest only that turning some spins would lower it.", "The response is on a k-mesh of 864 points, with a smearing of 0.1 eV.", "A metal's distant couplings converge slowly. In our test on 142 metals of up to 16 atoms, by the force theorem, a k-mesh 1.5 times as fine, with the couplings faded out by 36 Å, changed the mean-field temperature by a median 1%. It changed those stiffnesses and magnon speeds that we would give as values by a median 3%, and one in ten by over 14%, and it reversed the order's stability against small turns in 9 of the metals.", "The remaining notes are on the crystal's structure and ground state.", "The crystal's relaxation began in space group P4/mmm with 4 atoms in the primitive cell, and didn't keep that symmetry.", "Against the structure on which the magnetic orders were first compared, the lowest one's relaxation strains the crystal by up to 4.7% and shifts atoms by up to 0.04 Å."]}, "run_times": {"this_property": ["r²SCAN single point (8 atoms, 120 k-points, spin-polarised, light settings): 13 s on 4 vCPUs (Intel Xeon).", "r²SCAN single point with exchange couplings (8 atoms, 864 k-points, spin-polarised): 22 min on 8 vCPUs (Intel Xeon).", "UppASD, classical Heisenberg Monte Carlo temperature scan with the model's ground state (4 spins and 4,120 couplings per cell, supercells of some thousands of spins): 12 min on 4 vCPUs (Intel Xeon).", "Together these used 3.7 vCPU-hours."]}}